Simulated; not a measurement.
{"formula": "Rh6Zn2B", "space_group": "Fm-3m", "property": "Bader charges", "method": {"name": "r²SCAN, with Bader's analysis of the density", "program": "our DFT code", "known_error": "In our tests on over 100 crystals, our DFT code's and VASP's mean charges of an element differed by 0.01 e in the median, and by about 0.3 e at most, in perchlorates, where our DFT code's match a calculation with all the electrons."}, "notes": ["A Bader charge is not an oxidation state: in a salt it's usually smaller, and in an alloy it also counts how the atoms share the space.", "Our own script averages the atoms' charges, and gives any maximum of the density on a bond between two like atoms of a non-metal or metalloid to those atoms.", "Electrons between the atoms, as in an electride, count as an atom's unless the density has a maximum there."], "values": {"mean_charges_e": {"Rh": -0.24, "Zn": 0.58, "B": 0.29}, "mean_basin_volumes_Å3": {"Rh": 15.3, "Zn": 11.0, "B": 5.2}}, "structure": {"cell": {"a": 7.809}, "sites": [["Rh", "24e", 0.259, 0, 0], ["Zn", "8c", 0.25, 0.25, 0.25], ["B", "4a", 0, 0, 0]], "relaxed_in": "r²SCAN", "starting_structure": "a calculated one from the Alexandria database"}, "ground_state": {"method": "r²SCAN", "program": "our DFT code", "energy_above_hull_meV_per_atom": 63, "magnetic_order": "none"}, "run_times": {"this_property": ["Our DFT code, r²SCAN single point with Bader charges (9 atoms, 9×9×9 k-mesh): 16 s on 4 vCPUs (AMD EPYC)."]}}